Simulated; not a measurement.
{"formula": "SrPdSn2Si", "space_group": "I4mm", "property": "band gap", "method": {"name": "HSE06, without phonons or spin–orbit coupling", "program": "dft", "known_error": "In our tests HSE06 closed several narrow gaps, of up to 0.3 eV, and an optical one of 0.75 eV. A zero can also be false where the real crystal has a lower symmetry."}, "values": {"band_gap_eV": 0.0, "band_gap_with_spin_orbit_eV": null}, "structure": {"cell": {"a": 4.648, "c": 10.865}, "sites": [["Sr", "2a", 0, 0, 0], ["Pd", "2a", 0, 0, 0.3723], ["Sn", "4b", 0, 0.5, 0.2441], ["Si", "2a", 0, 0, 0.5887]], "relaxed_in": "r²SCAN", "starting_structure": "a calculated one from the Open Quantum Materials Database"}, "ground_state": {"method": "r²SCAN", "program": "dft", "energy_above_hull_meV_per_atom": 32, "band_gap_eV": 0.0, "band_gap_with_spin_orbit_eV": 0.0, "magnetic_order": "none"}, "notes_on_the_results": {"notes": ["HSE06 with spin–orbit coupling wasn't run, since so plain a metal would have no gap with it either."]}, "run_times": {"this_property": ["HSE06 single point with band energies (5 atoms, 147 k-points, bands at 8 k-points): 22 s on 16 vCPUs (AMD EPYC)."]}}